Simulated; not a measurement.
{"formula": "DyAl2", "space_group": "Fd-3m", "property": "optical response and colour of a metal", "method": {"name": "r²SCAN", "program": "our DFT code", "known_error": "In our tests on 21 metals, its reflectance near 633 nm missed the measured one by 4 percentage points in the median, but by 19 to 28 in copper, TiN and AuAl₂, and in an earlier test by 38 in VN."}, "notes": ["The spectrum is that of independent particles, without local fields or spin–orbit coupling. The free electrons' damping isn't calculated, but taken as 0.1 eV. The transitions between bands are smeared by 0.1 eV, and their lifetimes, which would smooth peaks and dips, are left out.", "A reflectance is a flat surface's at normal incidence, and the colour is that of its mirror reflection in daylight. They and ε are means over polarisations. The film is free-standing and has that mean ε, and the sunlight is AM1.5G. The sphere is far smaller than the wavelength, and a value for a range is a mean over photon energy.", "The 4f electrons of Dy are held in the core, so every transition from or to them is missing.", "The lowest plasmon is taken as the first energy at which ε₁ rises through zero with an ε₂ under 2, or under 5 if that zero is sharp. The strongest peak of energy loss can lie far higher. Over 8 eV ε₁ often grazes zero, so the plasmon can be many eV wide, and another zero could have counted. Its energy hasn't been tested against measurement.", "The remaining notes are on the crystal's structure and ground state.", "Dy is calculated as trivalent, with its 4f electrons held in the core, so their moment and levels are left out. Its PAW file is pslibrary's, regenerated with an added f projector that was set by agreement with VASP."], "caution": "The crystal's structure or ground state is in some doubt; see the notes after the results.", "structure": {"origin_choice": 2, "cell": {"a": 7.828}, "sites": [["Dy", "8a", 0.125, 0.125, 0.125], ["Al", "16d", 0.5, 0.5, 0.5]], "relaxed_in": "r²SCAN", "starting_structure": "a calculated one from the Materials Project"}, "values": {"unscreened_plasma_energy_of_free_electrons_eV": 3.71, "lowest_plasmon_eV": 14.78, "interband_onset_eV": null, "reflectance_percent": {"450 nm": 57, "550 nm": 65, "633 nm": 62, "650 nm": 60}, "permittivity_at_633_nm": {"ε1": 4.4, "ε2": 38}, "interband_ε2": {"0.5 eV": 52, "0.75 eV": 35, "1 eV": 29, "1.25 eV": 25, "1.5 eV": 30, "2 eV": 37, "3 eV": 16, "5 eV": 6.3}, "colour_CIELAB": {"L*": 84, "a*": -3, "b*": 5, "C*": 6}, "sunlight_absorbed_by_an_opaque_piece_percent": 41, "daylight_through_a_10_nm_film_percent": 14, "absorption_of_a_small_sphere_in_water_um2_per_um3": {"400 to 700 nm": 12, "700 to 1350 nm": 4.1}, "mean_interband_ε2_from_800_to_2500_nm": 33}, "ground_state": {"method": "r²SCAN", "program": "our DFT code", "energy_above_hull_meV_per_atom": 0, "magnetic_order_without_4f_moments": "none"}, "notes_on_the_results": {"notes": ["The mean ε₁ first rises through zero at 0.86 eV, but with an ε₂ of 31 that is too damped to count as a plasmon. The lowest zero that is sharp, or has little loss, is the plasmon at 14.78 eV.", "Up to 8 eV, the mean ε₂ of the transitions between bands has local peaks of 38 at 2.0 eV and 18 at 4.0 eV. It is already over 1 at 0.3 eV, the lowest energy that is looked at, so no onset is given. A clear window, in which it stays under 1 just above the plasmon, is looked for only where the plasmon lies under 5 eV.", "The absorption of a small sphere of it in water has no strong, clear peak between 0.5 and 5 eV, but rises to 57 μm² per μm³ by 5 eV. The sphere's plasmon needs ε₁ near −3.5 and a small ε₂.", "The remaining notes are on the crystal's structure and ground state.", "Learned potentials relaxed some other structures of this formula and put them higher, and DFT didn't calculate them, so one may still be lower."]}, "run_times": {"this_property": ["Our DFT code, r²SCAN single point with independent-particle optics (6 atoms, 8×8×8 k-mesh, 45 empty bands): 62 s on 4 vCPUs (AMD EPYC)."]}}